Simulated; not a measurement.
{"formula": "Hg3BeTe4", "space_group": "I-42m", "property": "Bader charges", "method": {"name": "r²SCAN+rVV10, with Bader's analysis of the density", "program": "our DFT code", "known_error": "In our tests on over 100 crystals, our DFT code's and VASP's mean charges of an element differed by 0.01 e in the median, and by about 0.3 e at most, in perchlorates, where our DFT code's match a calculation with all the electrons."}, "notes": ["A Bader charge is not an oxidation state: in a salt it's usually smaller, and in an alloy it also counts how the atoms share the space.", "Our own script averages the atoms' charges, and gives any maximum of the density on a bond between two like atoms of a non-metal or metalloid to those atoms.", "The values leave out spin–orbit coupling.", "The remaining notes are on the crystal's structure and ground state.", "The ground state's two gaps alone don't show whether spin–orbit coupling has inverted the bands.", "With spin–orbit coupling a gap in r²SCAN+rVV10 is usually too narrow, unless the bands are inverted, so it needn't be nearer the real one than the gap without."], "caution": "The crystal's structure or ground state is in some doubt; see the notes after the results.", "structure": {"cell": {"a": 6.301, "c": 12.516}, "sites": [["Hg", "2a", 0, 0, 0], ["Hg", "4d", 0, 0.5, 0.25], ["Be", "2b", 0, 0, 0.5], ["Te", "8i", 0.2239, 0.2239, 0.386]], "relaxed_in": "r²SCAN+rVV10", "starting_structure": "a calculated one from the Alexandria database"}, "values": {"mean_charges_e": {"Hg": 0.17, "Be": 1.54, "Te": -0.52}, "mean_basin_volumes_Å3": {"Hg": 29.2, "Be": 3.1, "Te": 39.5}}, "ground_state": {"method": "r²SCAN+rVV10", "program": "our DFT code", "energy_above_hull_meV_per_atom": 14, "magnetic_order": "none"}, "notes_on_the_results": {"notes": ["The remaining notes are on the crystal's structure and ground state.", "In r²SCAN+rVV10, a gap as narrow as this crystal's is often half the real one, or less."]}, "run_times": {"this_property": ["Our DFT code, r²SCAN+rVV10 single point with Bader charges (8 atoms, 147 k-points): 20 s on 4 vCPUs (AMD EPYC)."]}}